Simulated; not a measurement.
{"formula": "PdAu3", "space_group": "I4/mmm", "property": "Bader charges", "method": {"name": "r²SCAN, with Bader's analysis of the density", "program": "our DFT code", "known_error": "In our tests on over 100 crystals, our DFT code's and VASP's mean charges of an element differed by 0.01 e in the median, and by about 0.3 e at most, in perchlorates, where our DFT code's match a calculation with all the electrons."}, "notes": ["A Bader charge is not an oxidation state: in a salt it's usually smaller, and in an alloy it also counts how the atoms share the space.", "Our own script averages the atoms' charges, and gives any maximum of the density on a bond between two like atoms of a non-metal or metalloid to those atoms.", "Electrons between the atoms, as in an electride, count as an atom's unless the density has a maximum there.", "The values leave out spin–orbit coupling."], "values": {"mean_charges_e": {"Pd": 0.09, "Au": -0.03}, "mean_basin_volumes_Å3": {"Pd": 15.3, "Au": 17.3}}, "structure": {"cell": {"a": 4.129, "c": 7.894}, "sites": [["Pd", "2a", 0, 0, 0], ["Au", "2b", 0, 0, 0.5], ["Au", "4d", 0, 0.5, 0.25]], "relaxed_in": "r²SCAN", "starting_structure": "a calculated one from the Materials Project"}, "ground_state": {"method": "r²SCAN", "program": "our DFT code", "energy_above_hull_meV_per_atom": 0, "magnetic_order": "none"}, "run_times": {"this_property": ["Our DFT code, r²SCAN single point with Bader charges (4 atoms, 3,456 k-points): 23 s on 4 vCPUs (AMD EPYC)."]}}